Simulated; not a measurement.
{"formula": "CaSnV2O8", "space_group": "C2/m", "property": "electric field gradients and quadrupole couplings", "method": {"name": "r²SCAN", "program": "dft", "known_error": "In our tests on 74 crystals, 83 quadrupole couplings of various elements lay typically 10% from the measured ones, and within 25% four times in five, though small ones can be far off."}, "notes": ["The gradients are for atoms at rest. Vzz is the tensor's principal value of largest size. A coupling is the size of eQVzz/h, for the isotope's tabulated quadrupole moment Q (Stone, IAEA, INDC(NDS)-0833, 2021). A site's number counts its element's sites in the structure's order.", "Spin–orbit coupling is left out, which can move the gradients at and beside Sn. In our tests it moved some heavy elements' by next to nothing, and Bi's in Bi₂Se₃ by over half.", "The remaining notes are on the crystal's structure and ground state.", "In our tests on thirteen oxides of pentavalent V, the gap in r²SCAN was from 13% narrower than the measured one to 30% wider, and more often wider."], "caution": "Some of these results are doubtful; see the notes after them.", "values": {"sites": {"Ca": {"Vzz_1e21_V_per_m2": 3.15, "asymmetry": 0.59, "isotope": "43Ca", "quadrupole_coupling_size_MHz": 3.11, "highest_NQR_line_MHz": 0.642}, "Sn": {"Vzz_1e21_V_per_m2": 2.14, "asymmetry": 0.39}, "V": {"Vzz_1e21_V_per_m2": 1.54, "asymmetry": 0.02, "Vzz_axis": "at 82° to its shortest bond (to O)", "isotope": "51V", "quadrupole_coupling_size_MHz": 1.94, "highest_NQR_line_MHz": 0.416}, "O1": {"Vzz_1e21_V_per_m2": 5.01, "asymmetry": 0.03, "isotope": "17O", "quadrupole_coupling_size_MHz": 3.1, "highest_NQR_line_MHz": 0.931}, "O2": {"Vzz_1e21_V_per_m2": 0.57, "asymmetry": 0.83, "isotope": "17O", "quadrupole_coupling_size_MHz": 0.355, "highest_NQR_line_MHz": 0.096}, "O3": {"Vzz_1e21_V_per_m2": 6.06, "asymmetry": 0.4, "isotope": "17O", "quadrupole_coupling_size_MHz": 3.75, "highest_NQR_line_MHz": 1.09}}}, "structure": {"cell": {"a": 8.543, "b": 5.712, "c": 6.95, "beta": 90}, "sites": [["Ca", "2a", 0, 0, 0], ["Sn", "2c", 0, 0, 0.5], ["V", "4i", 0.3629, 0, 0.7299], ["O", "4i", 0.2358, 0, 0.5437], ["O", "4i", 0.2708, 0, 0.936], ["O", "8j", 0.0236, 0.2418, 0.2816]], "relaxed_in": "r²SCAN", "starting_structure": "a calculated one from the Open Quantum Materials Database"}, "ground_state": {"method": "r²SCAN", "program": "dft", "energy_above_hull_meV_per_atom": 2, "magnetic_order": "none"}, "notes_on_the_results": {"notes": ["By Löwdin's projections, V's d orbitals hold 3.25 electrons, and dxy + dx²−y² − (dxz + dyz)/2 − dz² is +0.06, with z along the axis of Vzz. These counts move charge from anions to cations, so they compare only between sites with like neighbours, and to about 0.03 electron. A positive imbalance makes Vzz more positive, but uneven p orbitals, which aren't counted, often outweigh it.", "Where the asymmetry is near 1, Vzz's sign and axis say little."]}, "run_times": {"this_property": ["r²SCAN single point with electric field gradients (12 atoms, 240 k-points): 22 s on 4 vCPUs (AMD EPYC).", "r²SCAN single point (12 atoms, 240 k-points): 27 s on 4 vCPUs (AMD EPYC).", "Together these used 3.3 vCPU-minutes."]}}